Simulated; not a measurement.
{"reaction": "GeH3(SiMe3) → GeH2 + SiHMe3", "what": "Reductive elimination of H–SiMe3 from (trimethylsilyl)germane, in the gas", "ligands": {"SiMe3": "trimethylsilyl"}, "about": "Each species is calculated as one uncharged molecule in vacuum, in its lowest form found, whatever its form in a real solid, liquid or vapour. Molecules are chosen to fill series, and some have never been made.", "series": ["Reductive elimination of H–SiMe3 from MH3(SiMe3), in the gas", "Reductive elimination of H–X from GeH3X, in the gas"], "method": {"program": "The DFT code, in Gaussian basis sets, with all electrons and scalar relativity (X2C).", "structures": "Shapes, conformers and spins were searched with the learned potential OrbMol-v2. The lowest few of each spin were then relaxed in PBE0-D3(BJ), which also gave the harmonic vibrations. That used x2c-TZVPPall on C and H, and the energies' basis on other atoms.", "energies": "Single points on those structures, each with a search for lower electronic states, in x2c-TZVPPall (quadruple zeta from K on) with added diffuse functions, and with no counterpoise correction. Open shells are unrestricted, and so is a singlet where that lowers it. Each species has the spin that is lowest in ωB97M-V, which is the main method. ωB97M(2) is a double hybrid.", "CCSD(T)": "On restricted Hartree–Fock orbitals, in x2c-TZVPPall, plus MP2's change on going to x2c-QZVPPall with added diffuse functions. Hf to Hg instead have cc-pwCVTZ-PP and cc-pwCVQZ-PP, with core potentials. The valence is correlated, with any shells just under it, and the rest is frozen. It isn't extrapolated to a complete basis.", "thermal_terms": "An ideal gas at 1 bar, of rigid rotors with PBE0-D3(BJ)'s unscaled harmonic vibrations. The entropy of modes under about 100 cm⁻¹ is damped by Grimme's formula. Only one conformer counts, so entropies and free energies of floppy molecules are rough. All the methods share these terms, and the spin–orbit shift.", "charges_and_bond_orders": "Intrinsic charges and spin populations come from the DFT code's own form of intrinsic atomic orbitals, and bond orders are Wiberg–Mayer indices in similar orbitals.", "spin_orbit_coupling": "Only degenerate radicals' first-order lowering is counted, from their PBE0 orbitals, or for a free atom from the DFT code's built-in PBE atom."}, "check_against_measurements": "This reaction counts as unchecked, as the check had too few cases like it. On 16 measured enthalpies of reductive elimination (of H2, CH4, SiH4 or a halogen, mostly from groups 13 and 14), ωB97M-V is off by a mean of 11 kJ/mol (3.7%), and passes the marks that were set beforehand.", "check_of_the_search": "Of 139 random reactions that were searched again, with 2.5 times the effort and other random starts, 0 of 263 species and 2 of 32 saddles came out over 4 kJ/mol lower. The largest fall in a barrier was 41 kJ/mol (13%). The reaction enthalpies moved by a mean of 0.1 kJ/mol (0.04%). That leaves out 1 whose repeat hadn't ended.", "products_less_reactants": {"enthalpy_at_298_K_kJ_per_mol": {"ωB97M-V": 154.8, "PBE0-D3(BJ)": 178.1, "r²SCAN-D4": 181.1, "ωB97M(2)": 165.4, "CCSD(T)": 162.9}, "agreement": "The 5 values agree on its sign. They span 26 kJ/mol, or 17% of ωB97M-V's.", "its_parts_kJ_per_mol": {"ωB97M-V electronic energy": 164.7, "spin–orbit shift": 0.0, "PBE0-D3(BJ) zero-point energy": -11.8, "heating to 298 K": 1.9}, "PBE0-D3(BJ)_entropy_at_298_K_J_per_mol_K": 149, "ωB97M-V_Gibbs_energy_at_1_bar_kJ_per_mol": {"298 K": 110, "500 K": 80, "700 K": 49}, "D3(BJ)_dispersion's_part_of_PBE0's_value_kJ_per_mol": 10.2}, "barrier": {"path": "One step, in the reactant's spin, in which a hydrogen moves from the centre to the ligand, which leaves. No other mechanism was searched, and one may be faster.", "no_result": "The learned potential OrbMol-v2 found a saddle point, but neither PBE0-D3(BJ) nor ωB97M-V gave one from it that joins these reactants and products. That doesn't show that there is none."}, "species": [{"species": "GeH3(SiMe3)", "name": "(trimethylsilyl)germane", "formula": "C3H12GeSi", "spin": "singlet", "starts_relaxed": {"by the learned potential": 16, "by DFT, until clearly higher": 2}, "in_PBE0-D3(BJ)": {"bonds_to_the_centre": [{"ligand": "H", "count": 3, "distances_Å": {"Ge–H": 1.534}, "bond_order": 0.97, "relaxed_force_constant_N_per_m": 259, "ligand's_intrinsic_charge_e": -0.08}, {"ligand": "SiMe3", "count": 1, "distances_Å": {"Ge–Si": 2.378}, "bond_order": 0.93, "relaxed_force_constant_N_per_m": 158, "ligand's_intrinsic_charge_e": 0.11}], "angles_degrees": {"H–Ge–H": [107], "H–Ge–Si": [112]}, "centre's_charge_e": {"intrinsic": 0.12, "Bader": 0.66}, "dipole_moment_D": 1.51, "highest_filled_level_eV": -7.45, "orbital_gap_eV": 7.11, "zero_point_energy_kJ_per_mol": 351.8, "entropy_at_298_K_J_per_mol_K": 403, "strongest_harmonic_infrared_bands_[cm⁻¹,km/mol]": [[793, 306], [858, 71], [895, 98], [1271, 65], [2117, 389]], "atoms_Å": "Ge 0.000 0.000 0.000; H -0.614 0.550 -1.294; H 1.389 0.635 0.138; H 0.217 -1.503 -0.214; C -3.044 -0.367 1.631; Si -1.372 0.442 1.891; C -1.578 2.297 2.074; C -0.548 -0.266 3.421; H -2.947 -1.448 1.514; H -3.697 -0.179 2.488; H -3.539 0.025 0.740; H -2.048 2.732 1.189; H -0.614 2.790 2.218; H -2.207 2.529 2.938; H -1.160 -0.076 4.306; H 0.433 0.186 3.586; H -0.411 -1.345 3.332"}}, {"species": "GeH2", "name": "germylene", "formula": "H2Ge", "spin": "singlet", "spins_tried": ["singlet", "triplet"], "starts_relaxed": {"by the learned potential": 18, "by DFT, until clearly higher": 6}, "in_PBE0-D3(BJ)": {"bonds_to_the_centre": [{"ligand": "H", "count": 2, "distances_Å": {"Ge–H": 1.589}, "bond_order": 0.99, "relaxed_force_constant_N_per_m": 214, "ligand's_intrinsic_charge_e": -0.1}], "angles_degrees": {"H–Ge–H": [91]}, "centre's_charge_e": {"intrinsic": 0.2, "Bader": 0.81}, "dipole_moment_D": 0.24, "highest_filled_level_eV": -6.96, "orbital_gap_eV": 3.93, "zero_point_energy_kJ_per_mol": 28.4, "entropy_at_298_K_J_per_mol_K": 220, "strongest_harmonic_infrared_bands_[cm⁻¹,km/mol]": [[932, 56], [1906, 318], [1917, 357]], "atoms_Å": "Ge 0.000 0.000 0.000; H 1.074 0.072 -1.170; H 0.936 -0.985 0.825"}}, {"species": "SiHMe3", "name": "trimethylsilane", "formula": "C3H10Si", "smiles": "C[SiH](C)C", "spin": "singlet"}], "run_times": ["search over shapes, conformers and spins, with the learned potential OrbMol-v2, 3 runs (3 to 17 atoms): 14 to 47 s each on 4 vCPUs (AMD EPYC).", "PBE0-D3(BJ) relaxations and vibrations, in the DFT code (17 atoms): 194 s on 8 vCPUs (AMD EPYC).", "single points in four functionals, with PBE0's charges and bond orders, in the DFT code (17 atoms): 72 s on 8 vCPUs (AMD EPYC).", "PBE0-D3(BJ) relaxations and vibrations, in the DFT code, 2 runs (3 to 14 atoms): 22 to 26 s each on 4 vCPUs (AMD EPYC).", "single points in four functionals, with PBE0's charges and bond orders, in the DFT code, 2 runs (3 to 14 atoms): 13 to 44 s each on 4 vCPUs (AMD EPYC).", "CCSD(T) in a triple-zeta basis, and MP2 in a quadruple-zeta one, in the DFT code, 2 runs (14 to 17 atoms): 29 to 113 s each on 16 vCPUs (AMD EPYC, Intel Xeon).", "CCSD(T) in a triple-zeta basis, and MP2 in a quadruple-zeta one, in the DFT code (3 atoms): 5 s on 4 vCPUs (AMD EPYC).", "search for the saddle point, with the learned potential OrbMol-v2 (17 atoms): 236 s on 4 vCPUs (AMD EPYC).", "PBE0-D3(BJ) saddle search and vibrations, in the DFT code (17 atoms): 169 s on 8 vCPUs (AMD EPYC).", "ωB97M-V saddle search, relaxations and vibrations, in the DFT code (17 atoms): 503 s on 8 vCPUs (AMD EPYC)."]}